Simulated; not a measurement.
{"formula": "ScVO2(SeO3)2", "space_group": "P2_1/c", "property": "relaxed structure and formation energy", "method": {"name": "r²SCAN", "program": "dft", "known_error": "On oxides and halides in our tests, it missed measured formation enthalpies by 0.07 eV per atom and volumes by 1% on average. Its competing phases and elements may have used any of our builds. Put on one zero, their energies agreed within 0.13 meV per atom in nine of ten, but about one magnetic run in fifty ended in another state."}, "notes": ["A learned potential took the relaxation's first steps, and DFT finished it. No distortion of lower symmetry was looked for, except any that an order of spins or orbitals brings, so the crystal may be unstable against one.", "The hull is built from a list of measured and predicted phases of these elements, in the same method. Most of those were relaxed by a learned potential and then loosely by DFT, which in a few left the potential's cell as it was.", "In our tests the cohesive energies of 22 transition metals missed by 0.4 eV per atom on average, and a compound carries its elements' errors in proportion.", "A label such as Se1 counts that element's sites, in the structure's order.", "A real form can lie above another if it is made at high pressure or temperature. DFT can also misrank two forms, as r²SCAN puts rutile above anatase, and hcp Co above bcc.", "In our tests on thirteen oxides of pentavalent V, the gap in r²SCAN was from 13% narrower than the measured one to 30% wider, and more often wider."], "values": {"formation_energy_eV_per_atom": -1.947, "energy_above_hull_meV_per_atom": 7, "cohesive_energy_eV_per_atom": 4.99, "band_gap_eV": 2.78, "gap_is_direct": true, "least_direct_gap_eV": 2.78, "density_g_per_cm3": 3.6, "volume_Å3_per_atom": 14.66, "magnetic_order": "none", "dimensions_of_bonding": 3, "is_polar": false, "nearest_neighbours_Å": {"V–O": 1.58, "Se–O": 1.67, "Sc–O": 2.07}, "neighbours": {"Sc": "7 O at 2.07 to 2.34 Å [distorted ScO₇ pentagonal bipyramid]", "V": "5 O (2 at 1.58 to 1.68 and 3 at 1.92 to 2.03 Å, the nearest two 107° apart)", "Se1 and Se2": "3 O at 1.67 to 1.83 Å [SeO₃ trigonal pyramid]", "O1 and O2": "1 Se at 1.69 to 1.70 Å and 2 Sc at 2.16 to 2.34 Å", "O3": "1 V at 1.68 Å and 1 Sc at 2.10 Å (V–O–Sc 130°)", "O4": "1 Se at 1.71 Å and 1 V at 1.92 Å (Se–O–V 130°)", "O5 and O6": "1 Se at 1.67 Å and 1 Sc at 2.07 to 2.09 Å (Se–O–Sc 138 to 140°)", "O7": "1 V at 1.58 Å", "O8": "1 Se at 1.83 Å and 2 V at 2.00 and 2.03 Å"}, "shortest_distances_of_other_pairs_Å": {"V–V": 3.29, "Sc–V": 3.43, "Sc–Sc": 3.72}, "lowest_mixture_of_other_formulas": [{"formula": "Sc2(SeO3)3", "space_group": "P6_3/m", "share_of_atoms": 0.518, "formation_energy_eV_per_atom": -1.937, "structure_is_from": "the Materials Project"}, {"formula": "V2O3(SeO3)2", "space_group": "P2_1/c", "share_of_atoms": 0.361, "formation_energy_eV_per_atom": -1.676, "structure_is_from": "the Materials Project"}, {"formula": "ScV3O9", "space_group": "C2/c", "share_of_atoms": 0.12, "formation_energy_eV_per_atom": -2.786, "structure_is_from": "Alexandria"}], "energy_above_that_mixture_meV_per_atom": -2}, "measured": ["Measured at 298 K: a = 6.590 Å, b = 15.910 Å, c = 6.637 Å and β = 92.28° (Kim et al., Inorganic Chemistry, 2013; COD 4336279). The relaxed volume is 1.2% larger. In the measured cell, the relaxed fractional coordinates put every atom within 0.06 Å of its measured place.", "Measured: density 3.938 g/cm³ (α, calculated from X-ray cell).", "Measured: density 3.647 g/cm³ (β, calculated from X-ray cell).", "Measured: volume 13.42 Å³/atom (298 K, diffraction).", "Measured: volume 14.49 Å³/atom (298 K, diffraction)."], "structure": {"cell": {"a": 6.621, "b": 15.919, "c": 6.683, "beta": 92.87}, "sites": [["Sc", "4e", 0.0584, 0.1983, 0.3555], ["V", "4e", 0.3314, 0.0166, 0.3152], ["Se", "4e", 0.0417, 0.1049, 0.851], ["Se", "4e", 0.4338, 0.684, 0.9731], ["O", "4e", 0.0247, 0.1766, 0.0361], ["O", "4e", 0.07, 0.1818, 0.6776], ["O", "4e", 0.1205, 0.0688, 0.3676], ["O", "4e", 0.2088, 0.5809, 0.6926], ["O", "4e", 0.2511, 0.6836, 0.1374], ["O", "4e", 0.37, 0.2177, 0.3828], ["O", "4e", 0.4242, 0.0618, 0.1301], ["O", "4e", 0.4956, 0.5723, 0.9694]], "relaxed_in": "r²SCAN", "before_relaxation": {"source": "a measured one from the Crystallography Open Database", "space_group": "P2_1/c", "cell": {"a": 6.59, "b": 15.91, "c": 6.637, "beta": 92.28}, "sites": [["Sc", "4e", 0.0576, 0.1993, 0.3561], ["V", "4e", 0.3324, 0.016, 0.3144], ["Se", "4e", 0.0382, 0.1048, 0.8527], ["Se", "4e", 0.4363, 0.6835, 0.9739], ["O", "4e", 0.0253, 0.1773, 0.0375], ["O", "4e", 0.0696, 0.1811, 0.6784], ["O", "4e", 0.1196, 0.0673, 0.3656], ["O", "4e", 0.21, 0.5824, 0.6859], ["O", "4e", 0.251, 0.6841, 0.1382], ["O", "4e", 0.3687, 0.2163, 0.3796], ["O", "4e", 0.4262, 0.0617, 0.1279], ["O", "4e", 0.4941, 0.5731, 0.97]]}}, "notes_on_the_results": {"notes": ["Through its 7 O, Sc shares edges with 2 Sc and 1 Se, and corners with 1 V and 4 Se. Through its 5 O, V shares an edge with 1 V, and corners with 1 Sc and 3 Se. Through its 3 O, Se1 shares an edge with 1 Sc, and corners with 2 Sc and 1 V. Through its 3 O, Se2 shares corners with 2 Sc and 2 V.", "The formation energy is relative to hcp Sc (ferromagnetic in r²SCAN, unlike the real metal; the moments lower that metal by about 40 meV per Sc atom), bcc V, trigonal Se and O₂ molecules.", "The crystal lies 7 meV per atom above another structure of this formula, a measured one (COD 4336278) in space group P2_1/c too but with its atoms arranged differently. That structure has a formation energy of −1.954 eV per atom and 13.6 Å³ per atom, and is listed with 48 atoms in its primitive cell. On its own mesh of k-points, that structure's gap is 3.0 eV in r²SCAN.", "The relaxed crystal is itself among the listed phases, one from the Materials Project, and the Materials Project or the COD lists a sample in its space group.", "No moments survive from a start with parallel spins.", "The band gap is direct, at the zone-boundary point k = (0.5, 0, 0). The conduction bands are as low at a point near k = (0.31, 0, 0.22), to within 0.01 eV. Here k is in the reciprocal axes of the conventional cell."]}, "run_times": {"relaxation_and_ground_state": ["The learned potential PET-OMat, first guess at the structure, which DFT may not use (48 atoms): 22 s on 4 vCPUs (Intel Xeon).", "r²SCAN single point, 2 runs (48 atoms): 28 s (16 k-points, spin-polarised) and 28 s (60 k-points) on 16 vCPUs (AMD EPYC).", "r²SCAN relaxation (48 atoms, 16 k-points, 8 steps): 31 s on 16 vCPUs (AMD EPYC).", "r²SCAN single point with band energies, 2 runs (48 atoms, 16 k-points): 22 s (bands at 16 k-points) and 39 s (bands at 48 k-points) on 16 vCPUs (AMD EPYC).", "Together these used 41 vCPU-minutes."]}}